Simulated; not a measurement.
{"material": "amorphous SiO₂/largely crystalline HfO₂ with an oxide layer of 75% Yb and 25% Be", "family": "dipole layers between amorphous silica and largely crystalline hafnia", "design": {"dopant": "Be", "codopant": "Yb", "share": 75}, "added_cations_1e14_per_cm2": {"Be": 1.81, "Yb": 5.44}, "method": "Learned potentials made this structure. NEP89 quenched the two films, and PET-MAD relaxed them, and then, with every mass set to 25 u, melted the middle of the stack at 5000 K, held it at 3200 K for 4.5 ps, cooled it to 1400 K in 9 ps and then to 100 K, and relaxed it. r²SCAN in VASP at 420 eV (PAW, Γ point, dipole correction) then relaxed it for up to 12 steps, towards 0.12 eV/Å. Atoms tagged 0 stayed where the potentials put them, and those tagged 2 moved as one body. A threshold shift is the vacuum step of a blank, which is the same stack with a layer of HfO₂, less this stack's. The learned potential is poor for open 4f shells, so it melted Lu in place of Yb, and only the DFT relaxation tells the two apart. There Yb is trivalent, with its 4f electrons held in the core, so their levels are left out of the gap. Our DFT code has no PAW file of Eu, Gd or Yb with 4f in the core, so VASP calculated these cells. The undoped ones are our DFT code's.", "check_against_measurements": "This method missed its check: for six elements, differences between mean shifts were 0.32 V off, where 0.25 was allowed and predicting no change gives 0.44. That supports a large change's direction, and not its size. The other quantities are unchecked. No measured shift was compared for Be. No measured shift was compared for Yb.", "limits": "There is no silicon channel, gate metal or fixed charge, and the layer was put at the interface by hand. The potentials have no explicit long-range electrostatics. PET-MAD's energies favour large dipoles more than r²SCAN's do, so it probably exaggerates differences between layers. The slab's free faces can set its gap. The melt's height is fixed by an assumed volume for each oxide, which the added thickness mostly repeats.", "note": "This is one small glass. Its step scatters from glass to glass by 0.6 to 1.2 V, depending on the layer, so only the mean of many is a prediction. A state's shares are of its weight inside VASP's PAW spheres, and another division would give other shares.", "zero_of_the_shifts": "The blank only adds HfO₂ to HfO₂, which should shift nothing, yet its vacuum step lies 0.26 ± 0.05 V from that of the stack with no layer, for an unknown cause. So the zero of these shifts is unsure by about that much, and those from the blank were mostly more negative than the measured ones.", "threshold_shift_of_all_cells_V": {"mean": -0.31, "standard_error": 0.082, "cells": 125, "mean_from_the_stack_with_no_layer": -0.051}, "r2SCAN": {"vacuum_step_hafnia_less_silica_eV": -0.677, "slab_gap_eV": 2.884, "highest_filled_state_shares": {"O": 0.9, "Si": 0.0, "Hf": 0.05, "Yb": 0.05, "Be": 0.0}, "lowest_empty_state_shares": {"O": 0.53, "Si": 0.47, "Hf": 0.0, "Yb": 0.01, "Be": 0.0}, "threshold_shift_V": -0.816, "largest_force_left_eV_per_angstrom": 0.16, "dopants": {"Be": {"effective_coordination_number": 2.97, "oxygen_bond_angstrom": 1.536, "share_of_its_oxygens_on_Si": 0.33, "share_of_its_oxygens_on_Hf": 0.5}, "Yb": {"effective_coordination_number": 5.09, "oxygen_bond_angstrom": 2.192, "share_of_its_oxygens_on_Si": 0.74, "share_of_its_oxygens_on_Hf": 0.41}}, "Si_O_Si_bridges": 36, "oxygens_on_one_Si": 23, "O_O_bonds": 0}, "HSE06_on_that_structure": {"slab_gap_eV": 3.886}, "structure_from_the_learned_potentials": {"cell_angstrom": [10.5, 10.5, 29.0], "elements": "O Si Si O O Si Si O O Si O O Si O O O O O Si O O O O O O O O O Si O O Si O O O Si Si O O O Si O O O Si O O Si O O Si Si Si O Si O O O O Si O O Si Si Si O Si Si O O O O Hf Hf O Hf Hf O O O Hf Hf O O O O O O O O O O Hf O O O Hf Hf Hf O O O O O O Hf O Hf O O O O O O O O O Hf Hf Hf O O O Hf O O O Hf O O Hf Hf Hf O O Hf O O Hf O O Hf O Hf Yb Yb Be O Yb O Yb O Be Yb O O O O Yb O O O O", "tags": "1000101111101001001100001010101011101111000010000101110001101010001001101211121122121222121222211212211122211212112222212111111212112122221111221111111111111111111", "positions_angstrom": [[8.967, 3.562, 12.559], [2.773, 7.508, 6.226], [5.548, 6.995, 7.03], [3.584, 1.217, 7.971], [2.05, 0.674, 15.275], [3.217, 6.475, 8.736], [0.028, 3.636, 13.074], [2.571, 10.103, 19.85], [4.12, 9.437, 12.864], [3.056, 1.622, 16.139], [7.647, 2.592, 9.408], [2.497, 7.604, 7.825], [4.447, 0.159, 11.938], [8.548, 8.969, 6.068], [0.393, 4.509, 6.804], [9.696, 7.535, 11.864], [6.854, 7.806, 7.542], [10.115, 5.268, 9.167], [3.737, 1.497, 9.575], [3.001, 3.219, 15.697], [9.142, 8.653, 8.638], [6.147, 5.694, 6.268], [2.276, 0.732, 5.838], [8.913, 0.657, 7.605], [9.663, 1.058, 14.663], [10.33, 0.14, 5.46], [3.575, 1.429, 12.625], [8.212, 4.478, 7.511], [9.399, 10.372, 13.688], [4.796, 1.503, 5.688], [0.615, 4.978, 12.321], [2.027, 4.667, 6.758], [1.008, 2.409, 12.569], [8.593, 0.375, 12.355], [3.937, 0.084, 10.369], [0.05, 9.358, 9.058], [6.189, 3.384, 9.515], [0.346, 9.785, 13.04], [5.019, 2.401, 10.002], [2.853, 6.623, 10.252], [6.69, 4.342, 6.969], [7.545, 0.778, 5.344], [4.416, 7.71, 6.073], [2.776, 3.269, 6.348], [7.334, 10.303, 11.507], [5.593, 3.934, 8.111], [2.401, 5.958, 5.79], [9.656, 5.201, 7.62], [9.346, 6.672, 7.009], [6.266, 3.814, 12.666], [8.824, 0.057, 6.073], [2.515, 2.55, 11.971], [0.439, 8.508, 11.996], [0.623, 9.331, 10.485], [1.202, 10.078, 6.166], [2.55, 5.073, 8.246], [4.798, 6.534, 8.39], [1.806, 7.893, 12.491], [2.485, 2.234, 10.348], [6.364, 1.635, 6.101], [6.443, 4.735, 10.332], [6.475, 1.238, 7.684], [6.178, 5.227, 11.877], [3.366, 1.736, 6.455], [7.773, 1.135, 8.667], [0.888, 9.844, 7.756], [1.666, 7.102, 16.403], [8.456, 7.984, 7.334], [6.737, 3.186, 5.856], [5.21, 4.696, 15.484], [7.721, 0.064, 9.896], [1.851, 8.677, 5.572], [8.294, 6.608, 19.628], [4.816, 2.204, 23.23], [7.112, 2.371, 19.275], [8.647, 0.442, 19.102], [9.574, 4.99, 15.994], [3.065, 1.055, 23.654], [10.14, 2.058, 19.433], [10.19, 10.237, 17.483], [3.063, 10.121, 22.127], [6.568, 10.12, 22.125], [3.394, 2.154, 19.943], [4.816, 3.456, 21.648], [7.55, 6.066, 12.123], [6.568, 8.747, 23.595], [10.066, 8.746, 23.606], [8.327, 8.708, 21.643], [3.005, 7.295, 19.766], [3.064, 6.308, 23.655], [6.48, 5.034, 19.994], [4.816, 0.732, 21.839], [10.063, 4.866, 22.131], [8.315, 5.984, 21.835], [6.567, 1.055, 23.653], [4.991, 3.034, 17.665], [8.831, 3.433, 18.763], [4.815, 7.454, 23.227], [3.847, 4.602, 17.043], [1.308, 8.708, 21.643], [8.318, 3.458, 21.646], [8.208, 6.634, 17.554], [8.519, 1.609, 17.391], [6.824, 10.29, 19.995], [1.315, 0.735, 21.838], [3.062, 4.867, 22.133], [4.814, 5.982, 21.84], [1.688, 1.387, 19.564], [5.091, 6.275, 17.56], [6.567, 3.496, 23.601], [3.886, 4.701, 19.3], [8.318, 0.735, 21.835], [9.975, 7.66, 19.194], [9.489, 5.007, 19.839], [1.314, 3.457, 21.651], [3.061, 8.747, 23.595], [6.566, 6.306, 23.654], [8.318, 2.202, 23.228], [6.566, 4.868, 22.13], [6.609, 6.036, 16.143], [4.817, 8.707, 21.643], [3.232, 3.878, 12.513], [6.498, 7.631, 19.605], [5.172, 3.056, 19.623], [6.937, 2.463, 14.507], [10.274, 3.683, 17.325], [7.914, 9.258, 18.065], [8.317, 7.454, 23.226], [0.032, 6.839, 16.063], [10.061, 3.494, 23.605], [9.615, 8.368, 17.316], [1.454, 8.474, 19.577], [1.312, 7.455, 23.228], [2.161, 1.584, 17.579], [10.062, 6.302, 23.655], [10.066, 10.116, 22.128], [10.065, 1.051, 23.656], [1.313, 5.983, 21.839], [4.801, 6.493, 19.563], [8.213, 5.898, 14.778], [1.385, 8.254, 17.536], [7.609, 7.606, 13.508], [3.065, 3.497, 23.606], [1.315, 2.201, 23.233], [2.448, 9.429, 14.07], [0.06, 1.587, 16.434], [6.828, 9.054, 19.158], [2.21, 5.719, 16.969], [4.798, 3.022, 14.091], [2.483, 7.702, 15.188], [9.42, 5.488, 11.147], [4.917, 6.074, 12.287], [7.566, 3.175, 13.292], [6.684, 2.243, 16.541], [8.772, 9.028, 14.386], [10.277, 10.1, 20.064], [7.761, 4.207, 16.889], [4.618, 1.308, 15.752], [2.836, 6.019, 12.164], [7.086, 8.794, 11.946], [10.499, 3.816, 14.685], [6.258, 7.526, 14.91], [6.0, 0.652, 11.897]]}, "structure_after_r2SCAN": {"cell_angstrom": [10.5, 10.5, 29.0], "elements": "O Si Si O O Si Si O O Si O O Si O O O O O Si O O O O O O O O O Si O O Si O O O Si Si O O O Si O O O Si O O Si O O Si Si Si O Si O O O O Si O O Si Si Si O Si Si O O O O Hf Hf O Hf Hf O O O Hf Hf O O O O O O O O O O Hf O O O Hf Hf Hf O O O O O O Hf O Hf O O O O O O O O O Hf Hf Hf O O O Hf O O O Hf O O Hf Hf Hf O O Hf O O Hf O O Hf O Hf Yb Yb Be O Yb O Yb O Be Yb O O O O Yb O O O O", "tags": "1000101111101001001100001010101011101111000010000101110001101010001001101211121122121222121222211212211122211212112222212111111212112122221111221111111111111111111", "positions_angstrom": [[9.322, 3.649, 12.532], [2.773, 7.508, 6.226], [5.548, 6.995, 7.03], [3.584, 1.217, 7.971], [2.445, 0.722, 15.127], [3.217, 6.475, 8.736], [0.369, 3.682, 13.096], [3.298, 10.064, 19.497], [4.464, 9.433, 12.789], [3.531, 1.608, 15.969], [7.684, 2.605, 9.376], [2.497, 7.604, 7.825], [4.716, 0.177, 11.87], [8.548, 8.969, 6.068], [0.393, 4.509, 6.804], [9.993, 7.571, 11.999], [6.854, 7.806, 7.542], [10.115, 5.268, 9.167], [3.856, 1.486, 9.554], [3.505, 3.219, 15.547], [9.142, 8.653, 8.638], [6.147, 5.694, 6.268], [2.276, 0.732, 5.838], [8.913, 0.657, 7.605], [9.961, 1.16, 14.642], [10.33, 0.14, 5.46], [3.832, 1.425, 12.56], [8.212, 4.478, 7.511], [9.713, 10.458, 13.683], [4.796, 1.503, 5.688], [0.96, 5.034, 12.364], [2.027, 4.667, 6.758], [1.295, 2.435, 12.579], [8.879, 0.431, 12.348], [4.178, 0.075, 10.315], [0.05, 9.358, 9.058], [6.25, 3.43, 9.509], [0.66, 9.88, 13.039], [5.114, 2.416, 10.006], [2.905, 6.571, 10.275], [6.69, 4.342, 6.969], [7.545, 0.778, 5.344], [4.416, 7.71, 6.073], [2.776, 3.269, 6.348], [7.596, 10.358, 11.537], [5.593, 3.934, 8.111], [2.401, 5.958, 5.79], [9.656, 5.201, 7.62], [9.346, 6.672, 7.009], [6.615, 3.909, 12.572], [8.824, 0.057, 6.073], [2.78, 2.572, 11.944], [0.7, 8.612, 11.99], [0.656, 9.382, 10.469], [1.202, 10.078, 6.166], [2.55, 5.073, 8.246], [4.798, 6.534, 8.39], [2.126, 8.056, 12.343], [2.617, 2.204, 10.343], [6.364, 1.635, 6.101], [6.512, 4.818, 10.245], [6.475, 1.238, 7.684], [6.429, 5.325, 11.796], [3.366, 1.736, 6.455], [7.773, 1.135, 8.667], [0.888, 9.844, 7.756], [2.268, 7.025, 16.124], [8.456, 7.984, 7.334], [6.737, 3.186, 5.856], [5.657, 4.7, 15.294], [7.879, 0.098, 9.909], [1.851, 8.677, 5.572], [9.057, 6.631, 19.379], [5.646, 2.203, 22.919], [7.632, 2.36, 19.184], [9.382, 0.411, 18.835], [9.994, 5.081, 15.988], [3.895, 1.055, 23.343], [10.717, 2.062, 19.308], [10.816, 10.305, 17.236], [3.892, 10.12, 21.816], [7.398, 10.119, 21.814], [3.955, 2.007, 19.83], [5.645, 3.456, 21.337], [7.829, 6.14, 11.975], [7.398, 8.746, 23.284], [10.896, 8.745, 23.295], [9.156, 8.708, 21.332], [3.803, 7.304, 19.444], [3.893, 6.307, 23.344], [7.495, 5.12, 19.703], [5.646, 0.731, 21.528], [10.893, 4.865, 21.82], [9.145, 5.984, 21.524], [7.396, 1.054, 23.342], [5.519, 2.975, 17.458], [9.342, 3.46, 18.833], [5.645, 7.454, 22.916], [4.414, 4.57, 16.901], [2.137, 8.708, 21.332], [9.148, 3.458, 21.335], [8.932, 6.586, 17.302], [9.09, 1.693, 17.306], [7.593, 10.254, 19.725], [2.144, 0.735, 21.527], [3.892, 4.867, 21.822], [5.644, 5.981, 21.529], [2.22, 1.279, 19.362], [5.693, 6.19, 17.388], [7.397, 3.496, 23.29], [4.644, 4.658, 19.255], [9.147, 0.734, 21.524], [10.724, 7.731, 18.86], [10.316, 5.063, 19.624], [2.144, 3.456, 21.34], [3.891, 8.747, 23.284], [7.395, 6.306, 23.342], [9.147, 2.201, 22.917], [7.395, 4.868, 21.819], [7.096, 5.979, 15.926], [5.646, 8.706, 21.332], [3.548, 3.893, 12.434], [7.235, 7.641, 19.314], [5.664, 2.83, 19.413], [7.317, 2.464, 14.339], [10.686, 3.78, 17.284], [8.591, 9.248, 17.759], [9.147, 7.454, 22.915], [0.634, 6.838, 15.824], [10.891, 3.493, 23.294], [10.276, 8.426, 17.004], [2.233, 8.444, 19.23], [2.142, 7.454, 22.916], [2.687, 1.648, 17.421], [10.892, 6.302, 23.344], [10.895, 10.116, 21.817], [10.895, 1.05, 23.345], [2.143, 5.982, 21.528], [5.578, 6.49, 19.36], [8.723, 5.932, 14.591], [2.118, 8.305, 17.149], [8.069, 7.633, 13.427], [3.895, 3.496, 23.295], [2.144, 2.201, 22.922], [2.832, 9.394, 13.998], [0.566, 1.803, 16.259], [7.541, 9.042, 18.859], [2.795, 5.699, 16.835], [5.19, 2.992, 13.941], [3.031, 7.437, 14.781], [9.726, 5.526, 11.195], [5.181, 6.163, 12.258], [7.913, 3.254, 13.181], [7.255, 2.25, 16.37], [9.154, 9.088, 14.397], [11.14, 10.156, 19.76], [8.178, 4.224, 16.655], [5.063, 1.244, 15.555], [3.104, 6.094, 12.262], [7.41, 8.841, 11.951], [10.892, 3.789, 14.706], [6.71, 7.525, 14.796], [6.254, 0.713, 11.889]]}, "run_times": ["melt and quench of 2 cells with the learned potential PET-MAD, 64 runs (163 atoms): 3,358 to 9,322 s each on 4 vCPUs (AMD EPYC).", "r²SCAN relaxation in VASP, 128 runs (163 atoms): 1,114 to 22,033 s each on 16 vCPUs (AMD EPYC, Intel Xeon).", "HSE06 single point in VASP, 4 runs (163 atoms): 1,211 to 2,397 s each on 16 vCPUs (AMD EPYC, Intel Xeon)."]}